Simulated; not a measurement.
{"formula": "CuMnPtS4", "space_group": "Imma", "property": "magnetocrystalline anisotropy and orbital moments", "method": {"name": "r²SCAN with spin–orbit coupling, in the projected form, by second variation, summed by tetrahedra, without the spins' canting", "program": "dft", "known_error": "On 20 ferromagnetic metals in our tests, given their measured structures and orders, it had the measured easy direction for 16 and the anisotropy constant within a factor of two for 10, but another order can reverse its sign. r²SCAN has no unique form for spins that can tilt. On 60 random magnets with small cells, in the DFT code but with smearing, older PAW data and coarser k-meshes, the spin–orbit part in its multicollinear form, which we trust less, differed from the projected form's by a median of 21%, and had the other sign for 6."}, "notes": ["With so heavy an element, second variation can be a third off a self-consistent result.", "The anisotropy is for 0 K, and includes the dipolar energy.", "The remaining notes are on the crystal's structure and ground state.", "r²SCAN can give a metal moments that are too large, or that the real one lacks, and can choose the wrong order."], "caution": "The crystal's structure or ground state is in some doubt; see the notes after the results.", "structure": {"cell": {"a": 6.792, "b": 7.082, "c": 10.235}, "sites": [["Cu", "4e", 0, 0.25, 0.6423], ["Mn", "4c", 0.25, 0.25, 0.25], ["Pt", "4a", 0, 0, 0], ["S", "8h", 0, 0.0152, 0.2336], ["S", "8i", 0.2391, 0.25, 0.0008]], "relaxed_in": "r²SCAN", "starting_structure": "a calculated one from the Alexandria database"}, "values": {"anisotropy_constant_MJ_per_m3": 0.68, "anisotropy_energy_meV_per_magnetic_atom": 0.52, "easy_axis": "c", "hard_axis": "b", "direction_is_clear_of_the_k_point_error": true}, "ground_state": {"method": "r²SCAN", "program": "dft", "energy_above_hull_meV_per_atom": 0, "magnetic_order": "antiferromagnetic"}, "notes_on_the_results": {"notes": ["In the calculated order, spins are opposed in all of the Mn–Mn pairs at 3.40 Å. The real crystal's pattern can be another.", "Spin–orbit coupling is added to the collinear state by second variation. In r²SCAN the spin moments within atomic spheres are Mn ±3.66 μB.", "The easiest direction is c. Spins along a cost 0.52 meV per magnetic atom more, and along b, the hardest, 0.66. The barrier between the first two is K = 0.68 MJ/m³.", "In meV per magnetic atom, the energy along a less that along c is made of +0.47 from spin–orbit coupling in second variation with smearing, −0.01 from removing the smearing and +0.06 from the dipolar fields between the atoms (without a sample's shape). Half the change in each element's spin–orbit energy is Cu −0.02, Mn +0.48, Pt +0.02, S +0.01. That splits what two elements cause together equally between them, and would add up to the first part if second order were exact.", "Orbital moments projected on orthogonalised (Löwdin) atomic orbitals are all under 0.002 μB.", "The dipolar part is summed over the spin density of the run without spin–orbit coupling. It leaves out each atom's field on itself, taking an atom to be all the points that lie nearest to it.", "In its projected form, r²SCAN sees the spin density only along the direction that is being tested, so a tilt of the spins away from that direction has no exchange field. Symmetry lets the spins cant when they lie along some of these directions. The projected form leaves out the energy of that canting, which can exceed the whole anisotropy, and reverse its sign.", "The finest k-mesh has 1,728 points. The directions' energies are summed on it by tetrahedra, which have no smearing but converge more slowly with the k-mesh. The density, the spin and orbital moments and the elements' shares have a Gaussian smearing of 0.1 eV. The PAW data and the cutoff, of 627 eV, are the defaults of the DFT code.", "The remaining notes are on the crystal's structure and ground state.", "The ground state's bands, in r²SCAN, touch or overlap only slightly, and that functional can close a real gap."]}, "run_times": {"this_property": ["r²SCAN single point (14 atoms, 6×6×6 k-mesh, spin-polarised): 3.2 min on 8 vCPUs (Intel Xeon).", "NumPy and SciPy, dipolar sum over the spin density: 33 s on 8 vCPUs (Intel Xeon).", "r²SCAN single point with force-theorem magnetic anisotropy, continued from the converged state (14 atoms, 6×6×6 k-mesh, 12×12×12 k-mesh for the non-self-consistent bands, spin-polarised): 21 min on 8 vCPUs (Intel Xeon).", "Together these used 3.3 vCPU-hours."]}}